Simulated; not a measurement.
{"material": "amorphous SiO₂/largely crystalline HfO₂ with an oxide layer of 75% Zr and 25% Nb", "family": "dipole layers between amorphous silica and largely crystalline hafnia", "design": {"dopant": "Nb", "codopant": "Zr", "share": 75}, "added_cations_1e14_per_cm2": {"Nb": 1.81, "Zr": 5.44}, "method": "Learned potentials made this structure. NEP89 quenched the two films, and PET-MAD relaxed them, and then, with every mass set to 25 u, melted the middle of the stack at 5000 K, held it at 3200 K for 4.5 ps, cooled it to 1400 K in 9 ps and then to 100 K, and relaxed it. r²SCAN at 500 eV (PAW, Γ point, dipole correction) then relaxed it for up to 12 steps, towards 0.12 eV/Å. Atoms tagged 0 stayed where the potentials put them, and those tagged 2 moved as one body. The undoped stacks' and crystalline oxides' values were calculated beforehand in the DFT code, with the same PAW files. A threshold shift is the vacuum step of a blank, which is the same stack with a layer of HfO₂, less this stack's.", "check_against_measurements": "This method missed its check: for six elements, differences between mean shifts were 0.32 V off, where 0.25 was allowed and predicting no change gives 0.44. That supports a large change's direction, and not its size. The other quantities are unchecked. No measured shift was compared for Nb. No measured shift was compared for Zr.", "limits": "There is no silicon channel, gate metal or fixed charge, and the layer was put at the interface by hand. The potentials have no explicit long-range electrostatics. PET-MAD's energies favour large dipoles more than r²SCAN's do, so it probably exaggerates differences between layers. The slab's free faces can set its gap. The melt's height is fixed by an assumed volume for each oxide, which the added thickness mostly repeats.", "note": "This is one small glass. Its step scatters from glass to glass by 0.6 to 1.2 V, depending on the layer, so only the mean of many is a prediction. A state's shares are as the DFT code divides it among the atoms, and another division would give other shares.", "zero_of_the_shifts": "The blank only adds HfO₂ to HfO₂, which should shift nothing, yet its vacuum step lies 0.26 ± 0.05 V from that of the stack with no layer, for an unknown cause. So the zero of these shifts is unsure by about that much, and those from the blank were mostly more negative than the measured ones. This layer's mean shift is negative from the blank and positive from the stack with no layer, so the calculation doesn't show which way it moves a threshold.", "threshold_shift_of_all_cells_V": {"mean": -0.087, "standard_error": 0.065, "cells": 128, "mean_from_the_stack_with_no_layer": 0.178}, "r2SCAN": {"vacuum_step_hafnia_less_silica_eV": -1.672, "slab_gap_eV": 3.459, "highest_filled_state_shares": {"O": 0.96, "Si": 0.0, "Hf": 0.03, "Zr": 0.01, "Nb": 0.0}, "lowest_empty_state_shares": {"O": 0.32, "Si": 0.0, "Hf": 0.06, "Zr": 0.02, "Nb": 0.6}, "threshold_shift_V": 0.788, "largest_force_left_eV_per_angstrom": 0.062, "dopants": {"Nb": {"effective_coordination_number": 5.19, "oxygen_bond_angstrom": 1.965, "share_of_its_oxygens_on_Si": 0.08, "share_of_its_oxygens_on_Hf": 0.83}, "Zr": {"effective_coordination_number": 5.41, "oxygen_bond_angstrom": 2.079, "share_of_its_oxygens_on_Si": 0.18, "share_of_its_oxygens_on_Hf": 0.71}}, "Si_O_Si_bridges": 45, "oxygens_on_one_Si": 6, "O_O_bonds": 0}, "structure_from_the_learned_potentials": {"cell_angstrom": [10.5, 10.5, 29.0], "elements": "O Si O O O O Si O O O Si O O Si O O Si Si Si O O Si O O O Si Si O Si O O O Si O O Si Si O O Si O Si O Si O O O O Si Si O O Si O O Si O O Si O O O O O O O Si O O O Si O O O Hf O O O O O Hf O O Hf O O Hf O O O Hf O O O Hf O O O Hf O Hf O O O O O O O O O O O Hf O O Hf Hf Hf O O Hf O O Hf Hf Hf Hf Hf Hf Hf O O O Hf Hf Hf O O O O O O Hf O O O Zr O O Nb O O Zr O Zr O O O Zr O O O O O O Nb Zr O Zr", "tags": "0100100010110011011101001011001101001001100010000001001000010111011011111122122211121122122121122121112221121222221121222221212221111111211112121111111111111111111111111", "positions_angstrom": [[7.891, 5.193, 6.204], [9.244, 1.707, 10.408], [6.822, 0.282, 7.933], [1.609, 0.13, 7.884], [2.175, 1.093, 10.037], [0.536, 1.276, 5.762], [8.693, 3.921, 6.868], [8.406, 7.182, 7.905], [5.051, 10.439, 14.179], [0.491, 7.145, 7.797], [9.662, 4.469, 9.821], [7.795, 1.597, 9.734], [2.058, 3.404, 5.254], [9.74, 7.282, 8.844], [9.566, 6.099, 9.981], [7.008, 8.965, 9.836], [4.563, 2.6, 8.142], [0.768, 7.043, 12.641], [1.919, 4.728, 10.763], [7.745, 4.715, 14.175], [5.439, 8.671, 7.637], [9.829, 9.235, 11.23], [3.94, 5.146, 5.115], [1.858, 6.798, 5.524], [3.004, 5.077, 9.629], [4.308, 0.776, 5.814], [4.802, 6.894, 11.136], [3.616, 7.571, 10.146], [6.03, 9.64, 8.787], [7.02, 7.79, 5.731], [6.574, 10.453, 12.021], [4.216, 6.044, 12.375], [7.302, 1.797, 8.2], [9.904, 8.675, 9.686], [4.41, 7.724, 5.369], [0.564, 7.515, 6.201], [6.959, 8.992, 11.46], [9.622, 7.086, 5.573], [4.414, 2.258, 5.065], [3.808, 1.019, 10.298], [9.698, 0.398, 11.29], [1.221, 1.483, 8.686], [6.127, 2.892, 8.24], [3.434, 6.524, 5.851], [1.227, 3.794, 18.437], [3.928, 3.719, 7.188], [5.436, 10.142, 5.456], [4.317, 1.161, 7.405], [8.194, 6.815, 6.324], [3.628, 3.622, 5.599], [8.135, 2.38, 6.916], [2.747, 5.641, 16.331], [0.884, 2.815, 6.183], [3.536, 6.479, 7.461], [10.204, 1.611, 9.109], [1.424, 10.497, 6.262], [8.848, 4.271, 8.428], [2.868, 0.084, 5.526], [5.616, 8.594, 6.02], [9.225, 3.285, 10.91], [0.703, 9.109, 5.943], [1.44, 6.065, 11.55], [1.715, 6.927, 14.011], [4.201, 1.152, 11.924], [10.112, 3.799, 6.094], [4.144, 2.479, 9.674], [3.859, 6.318, 9.056], [1.507, 2.741, 7.699], [5.357, 6.058, 9.781], [8.463, 8.685, 11.925], [5.571, 0.814, 12.926], [5.857, 7.893, 11.854], [9.148, 3.338, 19.2], [1.008, 6.346, 18.094], [10.03, 0.6, 22.406], [8.282, 9.984, 22.119], [1.421, 1.121, 18.133], [6.53, 9.662, 23.93], [8.281, 7.26, 21.927], [8.278, 2.011, 21.919], [9.989, 4.57, 17.678], [6.815, 3.567, 16.673], [4.42, 9.176, 19.311], [4.779, 8.515, 23.508], [10.002, 6.117, 20.354], [5.405, 6.589, 17.934], [1.279, 8.516, 23.511], [1.278, 4.738, 22.121], [6.799, 8.48, 19.735], [4.779, 9.985, 22.116], [8.279, 3.262, 23.505], [10.028, 1.082, 20.317], [8.28, 4.736, 22.119], [9.67, 8.373, 18.988], [8.286, 7.061, 19.759], [3.031, 1.969, 23.875], [3.034, 7.22, 23.884], [7.256, 8.921, 17.118], [6.53, 5.849, 22.41], [2.995, 0.926, 20.225], [0.764, 1.611, 16.214], [2.988, 3.485, 20.089], [4.777, 4.737, 22.12], [6.526, 7.221, 23.878], [6.528, 1.97, 23.873], [8.135, 0.578, 18.344], [9.813, 6.537, 13.071], [4.776, 7.262, 21.924], [2.465, 0.14, 13.714], [4.777, 2.011, 21.919], [10.026, 1.968, 23.878], [1.279, 9.986, 22.118], [3.029, 0.6, 22.404], [1.276, 7.264, 21.929], [8.268, 5.776, 18.142], [6.483, 4.662, 18.259], [8.281, 8.514, 23.51], [5.014, 7.391, 19.796], [3.028, 9.662, 23.931], [1.276, 2.013, 21.921], [4.778, 3.262, 23.505], [10.031, 9.661, 23.934], [10.027, 7.219, 23.887], [1.034, 7.48, 19.764], [10.029, 5.852, 22.413], [1.404, 2.175, 19.818], [1.278, 3.264, 23.507], [6.531, 0.598, 22.403], [3.028, 5.852, 22.412], [9.185, 9.361, 17.215], [3.998, 3.743, 14.223], [3.037, 6.397, 19.942], [1.797, 9.092, 19.178], [8.782, 6.308, 14.687], [5.739, 7.671, 16.096], [4.702, 2.375, 19.797], [6.528, 4.41, 23.933], [6.52, 5.938, 20.259], [6.626, 3.191, 19.65], [4.771, 9.438, 16.835], [6.491, 0.799, 20.296], [10.029, 4.409, 23.935], [3.038, 10.229, 18.097], [3.027, 4.41, 23.935], [2.908, 0.772, 16.186], [2.297, 3.583, 11.842], [6.17, 10.091, 18.478], [4.144, 7.884, 14.806], [10.033, 0.158, 16.036], [3.416, 9.835, 15.031], [10.22, 5.469, 15.884], [9.925, 2.924, 16.686], [6.196, 3.782, 14.811], [9.83, 7.924, 16.007], [3.683, 5.851, 14.319], [7.268, 7.529, 14.909], [0.572, 8.575, 12.058], [1.293, 2.533, 14.52], [1.216, 7.084, 16.105], [4.737, 1.098, 18.286], [0.738, 4.184, 9.799], [6.153, 2.176, 13.51], [4.775, 10.349, 9.678], [2.175, 8.831, 16.461], [4.57, 3.982, 18.283], [8.295, 1.829, 19.781], [2.842, 4.979, 18.372], [5.387, 5.669, 15.349], [2.759, 2.394, 13.345]]}, "structure_after_r2SCAN": {"cell_angstrom": [10.5, 10.5, 29.0], "elements": "O Si O O O O Si O O O Si O O Si O O Si Si Si O O Si O O O Si Si O Si O O O Si O O Si Si O O Si O Si O Si O O O O Si Si O O Si O O Si O O Si O O O O O O O Si O O O Si O O O Hf O O O O O Hf O O Hf O O Hf O O O Hf O O O Hf O O O Hf O Hf O O O O O O O O O O O Hf O O Hf Hf Hf O O Hf O O Hf Hf Hf Hf Hf Hf Hf O O O Hf Hf Hf O O O O O O Hf O O O Zr O O Nb O O Zr O Zr O O O Zr O O O O O O Nb Zr O Zr", "tags": "0100100010110011011101001011001101001001100010000001001000010111011011111122122211121122122121122121112221121222221121222221212221111111211112121111111111111111111111111", "positions_angstrom": [[7.891, 5.193, 6.204], [9.24, 1.733, 10.4], [6.822, 0.282, 7.933], [1.609, 0.13, 7.884], [2.154, 1.099, 10.034], [0.536, 1.276, 5.762], [8.693, 3.921, 6.868], [8.406, 7.182, 7.905], [4.783, 10.469, 14.108], [0.491, 7.145, 7.797], [9.646, 4.483, 9.811], [7.788, 1.625, 9.736], [2.058, 3.404, 5.254], [9.74, 7.282, 8.844], [9.551, 6.111, 9.979], [6.98, 8.965, 9.856], [4.563, 2.6, 8.142], [0.588, 6.998, 12.449], [1.892, 4.731, 10.654], [7.374, 4.858, 13.902], [5.439, 8.671, 7.637], [9.749, 9.266, 11.193], [3.94, 5.146, 5.115], [1.858, 6.798, 5.524], [3.008, 5.053, 9.558], [4.308, 0.776, 5.814], [4.779, 6.848, 11.116], [3.614, 7.55, 10.12], [6.03, 9.64, 8.787], [7.02, 7.79, 5.731], [6.461, 10.418, 12.052], [4.135, 5.978, 12.307], [7.302, 1.797, 8.2], [9.826, 8.7, 9.654], [4.41, 7.724, 5.369], [0.564, 7.515, 6.201], [6.889, 8.981, 11.476], [9.622, 7.086, 5.573], [4.414, 2.258, 5.065], [3.785, 1.014, 10.262], [9.653, 0.418, 11.288], [1.221, 1.483, 8.686], [6.127, 2.892, 8.24], [3.434, 6.524, 5.851], [0.597, 3.879, 18.132], [3.928, 3.719, 7.188], [5.436, 10.142, 5.456], [4.317, 1.161, 7.405], [8.194, 6.815, 6.324], [3.628, 3.622, 5.599], [8.135, 2.38, 6.916], [2.295, 5.654, 16.1], [0.884, 2.815, 6.183], [3.536, 6.479, 7.461], [10.2, 1.608, 9.105], [1.424, 10.497, 6.262], [8.848, 4.271, 8.428], [2.868, 0.084, 5.526], [5.616, 8.594, 6.02], [9.245, 3.304, 10.914], [0.703, 9.109, 5.943], [1.402, 6.08, 11.411], [1.439, 6.878, 13.855], [4.132, 1.175, 11.872], [10.112, 3.799, 6.094], [4.125, 2.478, 9.662], [3.869, 6.306, 9.035], [1.507, 2.741, 7.699], [5.355, 6.031, 9.762], [8.404, 8.726, 11.944], [5.43, 0.807, 12.895], [5.832, 7.835, 11.843], [8.511, 3.439, 18.82], [0.513, 6.427, 17.806], [9.434, 0.707, 22.06], [7.686, 10.091, 21.774], [0.864, 1.206, 17.76], [5.934, 9.769, 23.585], [7.685, 7.367, 21.581], [7.682, 2.118, 21.574], [9.379, 4.613, 17.307], [6.514, 3.684, 16.496], [3.848, 9.287, 18.988], [4.183, 8.622, 23.162], [9.407, 6.234, 20.014], [4.848, 6.714, 17.657], [0.683, 8.623, 23.166], [0.682, 4.845, 21.776], [6.207, 8.602, 19.451], [4.183, 10.092, 21.771], [7.683, 3.368, 23.16], [9.436, 1.2, 19.971], [7.684, 4.842, 21.774], [9.131, 8.488, 18.66], [7.715, 7.198, 19.404], [2.435, 2.076, 23.53], [2.438, 7.327, 23.538], [6.789, 8.955, 16.859], [5.934, 5.956, 22.065], [2.403, 1.018, 19.874], [0.255, 1.673, 15.83], [2.394, 3.56, 19.739], [4.181, 4.844, 21.775], [5.93, 7.328, 23.533], [5.932, 2.076, 23.528], [7.579, 0.681, 17.998], [9.618, 6.471, 12.778], [4.18, 7.369, 21.578], [2.226, 0.134, 13.377], [4.181, 2.118, 21.574], [9.43, 2.075, 23.533], [0.683, 10.093, 21.773], [2.433, 0.707, 22.059], [0.68, 7.371, 21.584], [7.701, 5.928, 17.8], [5.922, 4.802, 17.997], [7.685, 8.621, 23.164], [4.423, 7.508, 19.476], [2.432, 9.769, 23.586], [0.68, 2.12, 21.576], [4.182, 3.368, 23.16], [9.435, 9.768, 23.589], [9.431, 7.326, 23.542], [0.46, 7.583, 19.446], [9.433, 5.958, 22.068], [0.8, 2.24, 19.462], [0.682, 3.371, 23.162], [5.935, 0.705, 22.058], [2.432, 5.959, 22.067], [8.695, 9.451, 16.87], [3.74, 3.702, 14.138], [2.468, 6.477, 19.671], [1.23, 9.182, 18.84], [8.415, 6.458, 14.317], [5.356, 7.738, 15.803], [4.131, 2.464, 19.45], [5.932, 4.517, 23.588], [5.954, 6.048, 19.924], [6.044, 3.302, 19.378], [4.32, 9.514, 16.544], [5.903, 0.907, 19.946], [9.433, 4.516, 23.59], [2.488, 10.32, 17.774], [2.431, 4.517, 23.59], [2.413, 0.816, 15.834], [2.232, 3.588, 11.734], [5.625, 10.167, 18.155], [3.76, 7.902, 14.544], [9.511, 0.239, 15.652], [3.061, 9.831, 14.775], [9.748, 5.582, 15.581], [9.422, 2.997, 16.277], [5.925, 3.834, 14.627], [9.418, 8.032, 15.686], [3.344, 5.796, 14.169], [6.868, 7.64, 14.59], [0.489, 8.565, 11.978], [0.914, 2.57, 14.167], [0.781, 7.13, 15.855], [4.181, 1.196, 17.943], [0.713, 4.2, 9.693], [6.036, 2.16, 13.466], [4.763, 10.346, 9.664], [1.756, 8.879, 16.162], [4.033, 4.068, 17.973], [7.681, 1.935, 19.435], [2.258, 5.027, 18.128], [5.042, 5.715, 15.216], [2.53, 2.337, 13.218]]}, "run_times": ["melt and quench of 2 cells with the learned potential PET-MAD, 64 runs (169 atoms): 2,537 to 5,374 s each on 4 vCPUs (AMD EPYC, Intel Xeon).", "r²SCAN relaxation, 128 runs (169 atoms): 93 to 1,081 s each on 16 vCPUs (AMD EPYC, Intel Xeon).", "HSE06 single point, 4 runs (169 atoms): 486 to 819 s each on 16 vCPUs (AMD EPYC, Intel Xeon)."]}